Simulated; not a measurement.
{"formula": "K2ZnH4", "space_group": "Pnma", "property": "refractive index and optical absorption", "method": {"name": "r²SCAN by independent particles, moved to HSE06's gap, without excitons, local fields, phonons or spin–orbit coupling", "program": "dft", "known_error": "In our tests on 54 crystals with direct gaps over 1.2 eV, it missed the refractive index measured below the gap by 3% on average, while Abbe numbers were about a quarter too high, and absorption near the edge was often only half the measured."}, "notes": ["Coordinates of k are in the reciprocal axes of the conventional cell.", "The remaining notes are on the crystal's structure and ground state.", "The gap in r²SCAN is typically 20 to 30% too narrow, by our tests."], "values": {"refractive_index_at_long_wavelengths": 1.7, "electronic_permittivity": 2.88, "refractive_index_at_589_nm": 1.74, "refractive_index_at_589_nm_by_polarisation": {"along a": 1.74, "along b": 1.74, "along c": 1.73}, "birefringence_at_long_wavelengths": 0.002, "birefringence_at_589_nm": 0.004, "abbe_number": 25, "onset_of_direct_absorption_at_1_per_μm_eV": 5.5, "onset_above_band_gap_eV": 0.24, "onset_of_direct_absorption_at_10_per_μm_eV": 5.74, "direct_absorption_at_589_nm_per_μm": 0, "efficiency_of_an_ideal_solar_cell_0.5_μm_thick_by_direct_absorption_percent": 0.0}, "structure": {"cell": {"a": 7.74, "b": 5.769, "c": 10.156}, "sites": [["K", "4c", 0.0159, 0.25, 0.186], ["K", "4c", 0.3411, 0.25, 0.9064], ["Zn", "4c", 0.2621, 0.25, 0.5813], ["H", "4c", 0.194, 0.25, 0.4276], ["H", "4c", 0.4729, 0.25, 0.5906], ["H", "8d", 0.1842, 0.0181, 0.6534]], "relaxed_in": "r²SCAN", "starting_structure": "a calculated one from the Materials Project"}, "ground_state": {"method": "r²SCAN", "program": "dft", "energy_above_hull_meV_per_atom": 0, "magnetic_order": "none"}, "notes_on_the_results": {"notes": ["Every transition is moved up by 0.61 eV, which makes the least direct gap 5.31 eV, as in HSE06. The band gap in HSE06 is 5.26 eV, and without phonons nothing is absorbed between the two.", "The transition across r²SCAN's least direct gap, at a point near k = (0, 0.33, 0), is forbidden or nearly so: its Kane energy 2|p|²/m is under 0.01 eV. The first transition at that point whose mean Kane energy is 1 eV or more lies 0.49 eV higher.", "Up to 12 eV, the mean ε₂, smoothed, has a peak of 7.2 at 6.5 eV.", "The onsets share the error of HSE06's gap. In our tests on crystals other than halides to which it gave 4 to 6 eV, HSE06 missed 14 measured band gaps by 0.4 eV on average, nearly always too narrow, and 28 edges of absorption by as much, either way."]}, "run_times": {"this_property": ["HSE06 single point with band energies (28 atoms, 18 k-points, bands at 10 k-points): 23 s on 16 vCPUs (AMD EPYC).", "r²SCAN single point with independent-particle optics, 2 runs (28 atoms, 54 k-points): 28 s (1 k-point for the optics, 57 empty bands) and 6.5 min (93 empty bands) on 4 vCPUs (AMD EPYC).", "Together these used 34 vCPU-minutes."]}}